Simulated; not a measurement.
{"material": "amorphous Ga₂O₃ on Ge", "family": "amorphous insulators on silicon, germanium and other cubic channels", "design": {"channel": "Ge", "host": "Ga", "guest": null, "share": 0.3, "nitrogen": 0}, "what": "one periodic stack of amorphous Ga₂O₃ and Ge(001), with two interfaces", "formula": "Ga60Ge88O106", "method": "A stack is periodic, with two abrupt interfaces on Ge(001), and has no native oxide, interlayer, hydrogen or fixed charge. The insulator has just enough extra anions to take the electrons of the faces' cut bonds. The insulator was melted and quenched between the faces by the learned potential PET-MAD, with every mass set to 25 u, under restraints that keep the channel whole, its back bonds free of anions, the anions apart and the film unpolarised. Then r²SCAN relaxed it for up to about eight steps at one k-point, with the channel's inner planes held, and lined up the two sides by the potentials at their atoms. The insulator's edges are medians over 6 cells of the glass alone, which PET-MAD quenched and r²SCAN relaxed. They are from PBE0 with 1/ε∞ of exact exchange, in one snapshot of PET-MAD's zero-point and 300 K vibrations. The channel's edges are HSE06's at r²SCAN's lattice, with the valence edge raised as spin–orbit coupling raises r²SCAN's. The code is our DFT code, but for the channel's lattice and spin–orbit shift and the glass's ε∞, which are VASP's.", "check_against_measurements": {"summary": "This method failed its check, against internal photoemission from one group on 12 channels and photoemission from seven groups on silicon. Between channels, a change in the insulator's conduction edge over the channel's valence edge was 0.68 eV off (root mean square), where 0.5 was allowed and predicting no change gives 0.70. A change of insulator was 0.69 eV off for electrons, against 0.64, and 0.87 for holes, against 0.92. Without silica, both were about twice as far off as predicting no change. Against internal photoemission, the conduction edges of insulators other than silica lay 0.5 eV too low on silicon, on average, and 0.5 eV too high on germanium. Barriers for holes were 0.7 eV too high on average, and Al₂O₃'s and HfO₂'s on silicon 0.9 to 2.3 eV too high. Nine of the alloy channels weren't compared, SiGe among them. The channel's gap, which the barrier for electrons subtracts, is unchecked, as are the density, the permittivity and the bonds.", "properties": {}}, "caveats": ["The potential feels no long-range field, and it sets where the ions near the interface end up, and so the interface's dipole. Melting eight pairs again in r²SCAN moved their mean barriers by up to 0.7 eV, and the standard errors leave that out.", "A stack has a gap if r²SCAN gives it over 0.3 eV at its one k-point. The others are averaged in, and the mean is unsound if they are the majority.", "By our own rule, a cell is partly crystallised if its cations' strongest Bragg peak is over half a perfect crystal's. Glassy ones have 0.15 to 0.4 of it, and some lie between.", "The hybrid's gaps of these glasses can miss those of real films by about 2 eV either way. Silica's is 9.9 eV against a measured 8.9 (Afanas'ev and Stesmans, 2000)."], "this_stack": {"electron_barrier_ev": 0.547, "hole_barrier_ev": 3.521, "r2scan_gap_at_one_k_point_ev": 0.694}, "mean_of_all_stacks": {"electron_barrier_ev": 0.398, "hole_barrier_ev": 3.67, "percent_with_a_gap": 70.0}, "partly_crystallised": false, "strongest_bragg_peak_of_the_cations": 0.198, "mean_atom_of_the_channel_faces": {"bonds_to_insulator_anions": 2.062, "bonds_to_insulator_cations": 0.125, "bonds_along_the_face": 0.0, "share_with_under_four_bonds": 0.0}, "largest_force_left_ev_angstrom": 0.455, "quench_ps": 14.4, "structure_from_learned_potential": {"lattice_angstrom": [[11.361, 0.0, 0.0], [0.0, 11.361, 0.0], [0.0, 0.0, 32.424]], "sites_fractional": [["Ge", 0.0412, 0.025, 0.446], ["Ge", 0.2408, 0.2428, 0.434], ["Ge", 0.972, 0.4824, 0.4407], ["Ge", 0.2898, 0.7338, 0.44], ["Ge", 0.4796, 0.9646, 0.4412], ["Ge", 0.7765, 0.2613, 0.4391], ["Ge", 0.5465, 0.5251, 0.4377], ["Ge", 0.7615, 0.7265, 0.4393], ["Ge", 0.1218, 0.3814, 0.3949], ["Ge", 0.3812, 0.1182, 0.3958], ["Ge", 0.1355, 0.8635, 0.4023], ["Ge", 0.4007, 0.6216, 0.3906], ["Ge", 0.6381, 0.3718, 0.395], ["Ge", 0.8914, 0.1214, 0.3978], ["Ge", 0.6385, 0.8713, 0.399], ["Ge", 0.8795, 0.6171, 0.3908], ["Ge", 0.0022, 0.2521, 0.351], ["Ge", 0.2491, 0.9952, 0.3531], ["Ge", 0.006, 0.7526, 0.353], ["Ge", 0.2541, 0.5032, 0.3518], ["Ge", 0.5035, 0.2501, 0.3527], ["Ge", 0.7556, 0.0031, 0.3539], ["Ge", 0.5115, 0.7588, 0.3499], ["Ge", 0.75, 0.4984, 0.3489], ["Ge", 0.125, 0.125, 0.3066], ["Ge", 0.375, 0.375, 0.3066], ["Ge", 0.125, 0.625, 0.3066], ["Ge", 0.375, 0.875, 0.3066], ["Ge", 0.625, 0.125, 0.3066], ["Ge", 0.875, 0.375, 0.3066], ["Ge", 0.625, 0.625, 0.3066], ["Ge", 0.875, 0.875, 0.3066], ["Ge", 0.0, 0.0, 0.2628], ["Ge", 0.25, 0.25, 0.2628], ["Ge", 0.0, 0.5, 0.2628], ["Ge", 0.25, 0.75, 0.2628], ["Ge", 0.5, 0.0, 0.2628], ["Ge", 0.75, 0.25, 0.2628], ["Ge", 0.5, 0.5, 0.2628], ["Ge", 0.75, 0.75, 0.2628], ["Ge", 0.125, 0.375, 0.219], ["Ge", 0.375, 0.125, 0.219], ["Ge", 0.125, 0.875, 0.219], ["Ge", 0.375, 0.625, 0.219], ["Ge", 0.625, 0.375, 0.219], ["Ge", 0.875, 0.125, 0.219], ["Ge", 0.625, 0.875, 0.219], ["Ge", 0.875, 0.625, 0.219], ["Ge", 0.0, 0.25, 0.1752], ["Ge", 0.25, 0.0, 0.1752], ["Ge", 0.0, 0.75, 0.1752], ["Ge", 0.25, 0.5, 0.1752], ["Ge", 0.5, 0.25, 0.1752], ["Ge", 0.75, 0.0, 0.1752], ["Ge", 0.5, 0.75, 0.1752], ["Ge", 0.75, 0.5, 0.1752], ["Ge", 0.125, 0.125, 0.1314], ["Ge", 0.375, 0.375, 0.1314], ["Ge", 0.125, 0.625, 0.1314], ["Ge", 0.375, 0.875, 0.1314], ["Ge", 0.625, 0.125, 0.1314], ["Ge", 0.875, 0.375, 0.1314], ["Ge", 0.625, 0.625, 0.1314], ["Ge", 0.875, 0.875, 0.1314], ["Ge", 0.0103, 0.9948, 0.0859], ["Ge", 0.2512, 0.2449, 0.0878], ["Ge", 0.0026, 0.4989, 0.086], ["Ge", 0.2441, 0.7579, 0.0856], ["Ge", 0.5015, 0.0004, 0.0862], ["Ge", 0.7515, 0.247, 0.0876], ["Ge", 0.5044, 0.5017, 0.0878], ["Ge", 0.7501, 0.7489, 0.0859], ["Ge", 0.1277, 0.3672, 0.0433], ["Ge", 0.3657, 0.115, 0.0434], ["Ge", 0.1422, 0.8905, 0.0349], ["Ge", 0.3799, 0.6355, 0.0465], ["Ge", 0.635, 0.3801, 0.0447], ["Ge", 0.8813, 0.1212, 0.046], ["Ge", 0.6366, 0.8865, 0.0414], ["Ge", 0.8756, 0.6215, 0.0422], ["Ge", 0.9802, 0.2619, 0.0009], ["Ge", 0.2632, 0.0387, 0.9771], ["Ge", 0.9898, 0.7633, 0.0017], ["Ge", 0.2868, 0.4746, 0.0088], ["Ge", 0.4932, 0.2576, 0.0094], ["Ge", 0.7923, 0.981, 0.9973], ["Ge", 0.5203, 0.7452, 0.0014], ["Ge", 0.7718, 0.4803, 0.9955], ["O", 0.0844, 0.5755, 0.7109], ["O", 0.9861, 0.1847, 0.9527], ["O", 0.1088, 0.3327, 0.6374], ["O", 0.5688, 0.1498, 0.8178], ["O", 0.2229, 0.8519, 0.6157], ["O", 0.7394, 0.5118, 0.9411], ["O", 0.2136, 0.7596, 0.7971], ["O", 0.156, 0.1285, 0.4571], ["O", 0.0568, 0.0017, 0.6736], ["O", 0.5128, 0.0525, 0.6338], ["O", 0.9627, 0.5248, 0.6409], ["Ga", 0.7316, 0.158, 0.7552], ["Ga", 0.3574, 0.7661, 0.8232], ["O", 0.7351, 0.7626, 0.7717], ["O", 0.0705, 0.4932, 0.5705], ["Ga", 0.8175, 0.4558, 0.8828], ["Ga", 0.9915, 0.7108, 0.6959], ["Ga", 0.3373, 0.8138, 0.6574], ["Ga", 0.7386, 0.7822, 0.7126], ["Ga", 0.0734, 0.9005, 0.6301], ["Ga", 0.2043, 0.0479, 0.7071], ["O", 0.3394, 0.5792, 0.759], ["Ga", 0.9992, 0.6317, 0.5969], ["O", 0.9449, 0.1031, 0.8789], ["O", 0.3953, 0.1585, 0.5499], ["Ga", 0.5592, 0.9141, 0.6063], ["O", 0.2809, 0.3225, 0.4774], ["Ga", 0.9794, 0.4788, 0.7959], ["O", 0.3127, 0.9276, 0.694], ["Ga", 0.7968, 0.898, 0.7919], ["Ga", 0.4924, 0.1917, 0.5988], ["O", 0.7523, 0.4112, 0.6907], ["O", 0.0379, 0.6788, 0.9563], ["Ga", 0.3215, 0.2766, 0.8569], ["O", 0.5341, 0.9855, 0.8928], ["O", 0.3981, 0.3753, 0.9848], ["Ga", 0.1718, 0.1076, 0.8156], ["O", 0.6152, 0.1716, 0.7034], ["Ga", 0.6005, 0.5988, 0.9387], ["O", 0.6734, 0.4227, 0.8538], ["O", 0.6121, 0.3065, 0.6205], ["Ga", 0.4516, 0.1787, 0.7785], ["O", 0.8587, 0.6104, 0.8769], ["O", 0.4532, 0.3126, 0.7455], ["O", 0.1296, 0.6256, 0.886], ["O", 0.3495, 0.2752, 0.6142], ["O", 0.4635, 0.7981, 0.7812], ["O", 0.2561, 0.6195, 0.4753], ["O", 0.6896, 0.9969, 0.7659], ["O", 0.9999, 0.9723, 0.5845], ["Ga", 0.2288, 0.5426, 0.5764], ["O", 0.2983, 0.4281, 0.5457], ["O", 0.763, 0.0444, 0.9497], ["Ga", 0.933, 0.2402, 0.8427], ["O", 0.7023, 0.5726, 0.6231], ["Ga", 0.4751, 0.0881, 0.6887], ["O", 0.8332, 0.6559, 0.6984], ["Ga", 0.2469, 0.2744, 0.6644], ["Ga", 0.6472, 0.0333, 0.8562], ["O", 0.129, 0.5374, 0.7996], ["O", 0.6334, 0.1466, 0.5691], ["O", 0.8156, 0.0806, 0.6307], ["O", 0.7796, 0.99, 0.5333], ["O", 0.3292, 0.1516, 0.686], ["Ga", 0.9491, 0.6855, 0.5133], ["O", 0.003, 0.7553, 0.6401], ["O", 0.8712, 0.305, 0.5861], ["O", 0.2238, 0.1882, 0.9661], ["O", 0.0415, 0.1967, 0.8002], ["O", 0.4209, 0.2544, 0.9025], ["O", 0.3102, 0.6798, 0.5578], ["Ga", 0.5479, 0.9149, 0.7547], ["O", 0.0022, 0.0049, 0.4974], ["Ga", 0.6695, 0.2685, 0.8401], ["Ga", 0.6891, 0.6228, 0.7978], ["O", 0.8658, 0.6585, 0.5637], ["Ga", 0.3924, 0.0052, 0.5307], ["Ga", 0.4375, 0.4551, 0.7721], ["O", 0.2605, 0.5187, 0.9562], ["O", 0.951, 0.4039, 0.843], ["O", 0.5194, 0.7556, 0.9436], ["O", 0.5152, 0.4561, 0.6802], ["O", 0.2676, 0.7943, 0.9344], ["O", 0.4567, 0.0443, 0.7455], ["Ga", 0.7495, 0.2196, 0.6035], ["Ga", 0.5179, 0.1291, 0.9225], ["O", 0.1756, 0.0176, 0.7637], ["O", 0.1623, 0.9983, 0.9326], ["O", 0.5737, 0.1967, 0.9693], ["O", 0.2656, 0.422, 0.6878], ["Ga", 0.2197, 0.5442, 0.8485], ["O", 0.4922, 0.508, 0.9119], ["O", 0.3651, 0.6178, 0.8463], ["O", 0.4009, 0.0011, 0.9526], ["Ga", 0.1215, 0.1553, 0.921], ["O", 0.317, 0.1863, 0.8095], ["Ga", 0.3632, 0.5316, 0.6625], ["Ga", 0.7189, 0.6965, 0.582], ["Ga", 0.1957, 0.6546, 0.9373], ["O", 0.5176, 0.0275, 0.4909], ["O", 0.467, 0.8968, 0.5606], ["O", 0.7174, 0.8545, 0.6052], ["Ga", 0.802, 0.4193, 0.7442], ["O", 0.1294, 0.966, 0.8414], ["Ga", 0.6655, 0.0871, 0.5162], ["Ga", 0.3721, 0.4034, 0.9265], ["O", 0.7726, 0.9362, 0.8472], ["O", 0.0805, 0.7759, 0.7372], ["O", 0.8479, 0.8931, 0.7024], ["O", 0.8805, 0.3715, 0.9844], ["O", 0.3764, 0.8568, 0.4621], ["Ga", 0.8144, 0.5319, 0.6609], ["O", 0.4802, 0.4793, 0.4827], ["O", 0.0078, 0.5605, 0.4849], ["O", 0.9533, 0.9084, 0.7996], ["Ga", 0.5891, 0.334, 0.7085], ["Ga", 0.4597, 0.6901, 0.5805], ["Ga", 0.8327, 0.1611, 0.9205], ["Ga", 0.1822, 0.8863, 0.8906], ["O", 0.608, 0.6155, 0.9954], ["Ga", 0.2795, 0.2699, 0.5604], ["Ga", 0.1094, 0.8789, 0.7813], ["O", 0.3389, 0.8713, 0.8661], ["Ga", 0.3229, 0.4751, 0.4902], ["O", 0.1236, 0.2116, 0.5594], ["O", 0.8502, 0.7717, 0.4806], ["O", 0.6096, 0.6472, 0.8452], ["O", 0.2652, 0.4155, 0.8807], ["O", 0.9592, 0.3787, 0.7497], ["O", 0.0721, 0.731, 0.5521], ["O", 0.133, 0.2027, 0.7095], ["O", 0.6975, 0.2017, 0.4795], ["Ga", 0.4245, 0.8714, 0.9162], ["Ga", 0.465, 0.6824, 0.7368], ["O", 0.4761, 0.7866, 0.6285], ["Ga", 0.8928, 0.0358, 0.6816], ["O", 0.0139, 0.839, 0.8901], ["O", 0.1783, 0.1932, 0.8702], ["Ga", 0.1165, 0.4814, 0.6652], ["O", 0.8756, 0.1447, 0.7251], ["O", 0.568, 0.564, 0.7605], ["Ga", 0.515, 0.5205, 0.8545], ["Ga", 0.1819, 0.6386, 0.7547], ["O", 0.7968, 0.1956, 0.8125], ["Ga", 0.9537, 0.9552, 0.8556], ["O", 0.8784, 0.367, 0.4594], ["O", 0.2152, 0.5786, 0.6314], ["O", 0.6528, 0.6262, 0.4572], ["O", 0.8536, 0.3025, 0.8961], ["Ga", 0.0871, 0.0543, 0.5415], ["Ga", 0.5785, 0.4654, 0.6267], ["Ga", 0.0251, 0.3377, 0.588], ["O", 0.23, 0.9601, 0.5358], ["O", 0.6701, 0.1677, 0.8888], ["O", 0.4437, 0.5424, 0.6104], ["O", 0.8799, 0.8579, 0.9809], ["Ga", 0.9779, 0.6846, 0.8992], ["O", 0.6831, 0.3189, 0.7594], ["O", 0.5917, 0.674, 0.552], ["Ga", 0.2136, 0.8101, 0.5593], ["O", 0.5772, 0.8062, 0.7117], ["Ga", 0.0134, 0.224, 0.7444], ["Ga", 0.8288, 0.9718, 0.585], ["O", 0.8258, 0.5399, 0.7818], ["O", 0.4444, 0.3965, 0.8253], ["O", 0.365, 0.678, 0.69]]}, "structure_after_r2scan": {"lattice_angstrom": [[11.361, 0.0, 0.0], [0.0, 11.361, 0.0], [0.0, 0.0, 32.424]], "sites_fractional": [["Ge", 0.0351, 0.0195, 0.4426], ["Ge", 0.2337, 0.2377, 0.4343], ["Ge", 0.9681, 0.4844, 0.4391], ["Ge", 0.2832, 0.7418, 0.4383], ["Ge", 0.4778, 0.9675, 0.4381], ["Ge", 0.7727, 0.2647, 0.4375], ["Ge", 0.5357, 0.5213, 0.4346], ["Ge", 0.7479, 0.7221, 0.4382], ["Ge", 0.1205, 0.3818, 0.3956], ["Ge", 0.379, 0.1213, 0.3955], ["Ge", 0.13, 0.8629, 0.4005], ["Ge", 0.3961, 0.6268, 0.3901], ["Ge", 0.6343, 0.3717, 0.3938], ["Ge", 0.8875, 0.1226, 0.3974], ["Ge", 0.6347, 0.8702, 0.3981], ["Ge", 0.8733, 0.6178, 0.3906], ["Ge", 0.0012, 0.252, 0.3507], ["Ge", 0.248, 0.9955, 0.3525], ["Ge", 0.0024, 0.7499, 0.3516], ["Ge", 0.2527, 0.503, 0.3514], ["Ge", 0.5021, 0.2494, 0.3513], ["Ge", 0.7544, 0.0027, 0.3528], ["Ge", 0.5106, 0.7582, 0.3486], ["Ge", 0.7479, 0.4971, 0.348], ["Ge", 0.125, 0.125, 0.3066], ["Ge", 0.375, 0.375, 0.3066], ["Ge", 0.125, 0.625, 0.3066], ["Ge", 0.375, 0.875, 0.3066], ["Ge", 0.625, 0.125, 0.3066], ["Ge", 0.875, 0.375, 0.3066], ["Ge", 0.625, 0.625, 0.3066], ["Ge", 0.875, 0.875, 0.3066], ["Ge", 0.0, 0.0, 0.2628], ["Ge", 0.25, 0.25, 0.2628], ["Ge", 0.0, 0.5, 0.2628], ["Ge", 0.25, 0.75, 0.2628], ["Ge", 0.5, 0.0, 0.2628], ["Ge", 0.75, 0.25, 0.2628], ["Ge", 0.5, 0.5, 0.2628], ["Ge", 0.75, 0.75, 0.2628], ["Ge", 0.125, 0.375, 0.219], ["Ge", 0.375, 0.125, 0.219], ["Ge", 0.125, 0.875, 0.219], ["Ge", 0.375, 0.625, 0.219], ["Ge", 0.625, 0.375, 0.219], ["Ge", 0.875, 0.125, 0.219], ["Ge", 0.625, 0.875, 0.219], ["Ge", 0.875, 0.625, 0.219], ["Ge", 0.0, 0.25, 0.1752], ["Ge", 0.25, 0.0, 0.1752], ["Ge", 0.0, 0.75, 0.1752], ["Ge", 0.25, 0.5, 0.1752], ["Ge", 0.5, 0.25, 0.1752], ["Ge", 0.75, 0.0, 0.1752], ["Ge", 0.5, 0.75, 0.1752], ["Ge", 0.75, 0.5, 0.1752], ["Ge", 0.125, 0.125, 0.1314], ["Ge", 0.375, 0.375, 0.1314], ["Ge", 0.125, 0.625, 0.1314], ["Ge", 0.375, 0.875, 0.1314], ["Ge", 0.625, 0.125, 0.1314], ["Ge", 0.875, 0.375, 0.1314], ["Ge", 0.625, 0.625, 0.1314], ["Ge", 0.875, 0.875, 0.1314], ["Ge", 0.0051, 0.9993, 0.086], ["Ge", 0.2455, 0.2483, 0.0881], ["Ge", 0.9965, 0.5017, 0.0863], ["Ge", 0.2401, 0.7609, 0.086], ["Ge", 0.494, 0.0056, 0.0866], ["Ge", 0.7452, 0.2514, 0.088], ["Ge", 0.4997, 0.5047, 0.0878], ["Ge", 0.744, 0.7518, 0.0867], ["Ge", 0.114, 0.3648, 0.043], ["Ge", 0.3534, 0.1157, 0.043], ["Ge", 0.1291, 0.888, 0.0342], ["Ge", 0.3685, 0.6337, 0.0462], ["Ge", 0.6223, 0.3782, 0.0437], ["Ge", 0.8711, 0.1235, 0.0462], ["Ge", 0.6229, 0.8853, 0.0423], ["Ge", 0.8623, 0.6208, 0.0427], ["Ge", 0.962, 0.265, 0.9996], ["Ge", 0.2326, 0.0332, 0.9802], ["Ge", 0.9721, 0.7643, 0.003], ["Ge", 0.2686, 0.4758, 0.0094], ["Ge", 0.4759, 0.2587, 0.009], ["Ge", 0.7759, 0.9808, 0.0001], ["Ge", 0.5061, 0.744, 0.002], ["Ge", 0.7539, 0.4834, 0.9958], ["O", 0.0582, 0.5629, 0.709], ["O", 0.9518, 0.1877, 0.951], ["O", 0.0767, 0.3226, 0.632], ["O", 0.5329, 0.1545, 0.82], ["O", 0.2025, 0.8544, 0.6199], ["O", 0.709, 0.5024, 0.941], ["O", 0.1688, 0.7583, 0.7963], ["O", 0.1499, 0.1212, 0.4559], ["O", 0.0153, 0.0039, 0.6745], ["O", 0.4556, 0.0412, 0.6211], ["O", 0.9365, 0.5264, 0.6407], ["Ga", 0.6976, 0.1498, 0.7633], ["Ga", 0.3157, 0.765, 0.8206], ["O", 0.7113, 0.7532, 0.7712], ["O", 0.0407, 0.4875, 0.5674], ["Ga", 0.7805, 0.4554, 0.8854], ["Ga", 0.965, 0.6942, 0.6922], ["Ga", 0.3341, 0.8119, 0.6544], ["Ga", 0.7066, 0.775, 0.7127], ["Ga", 0.0484, 0.9016, 0.6314], ["Ga", 0.1341, 0.0803, 0.7072], ["O", 0.2973, 0.5776, 0.7558], ["Ga", 0.975, 0.6283, 0.5962], ["O", 0.902, 0.0964, 0.8785], ["O", 0.3721, 0.1475, 0.5386], ["Ga", 0.5327, 0.9144, 0.5972], ["O", 0.2606, 0.3166, 0.4808], ["Ga", 0.9274, 0.4776, 0.7977], ["O", 0.3562, 0.9229, 0.6936], ["Ga", 0.7526, 0.8979, 0.7887], ["Ga", 0.4643, 0.1831, 0.5898], ["O", 0.7228, 0.4086, 0.6871], ["O", 0.0111, 0.6803, 0.9565], ["Ga", 0.2771, 0.2714, 0.8593], ["O", 0.492, 0.9774, 0.8915], ["O", 0.3773, 0.3762, 0.9849], ["Ga", 0.1322, 0.1063, 0.8144], ["O", 0.5322, 0.1752, 0.6811], ["Ga", 0.5705, 0.5934, 0.9386], ["O", 0.6337, 0.4229, 0.8571], ["O", 0.5826, 0.3099, 0.6069], ["Ga", 0.4147, 0.1864, 0.7811], ["O", 0.8251, 0.6098, 0.8789], ["O", 0.403, 0.3151, 0.7455], ["O", 0.097, 0.6239, 0.8865], ["O", 0.3235, 0.2692, 0.6011], ["O", 0.4151, 0.8009, 0.7769], ["O", 0.2503, 0.625, 0.4729], ["O", 0.64, 0.9954, 0.7647], ["O", 0.9814, 0.971, 0.5841], ["Ga", 0.1975, 0.542, 0.5726], ["O", 0.2761, 0.4339, 0.5423], ["O", 0.7325, 0.0403, 0.9533], ["Ga", 0.8967, 0.2397, 0.8457], ["O", 0.6756, 0.5718, 0.6203], ["Ga", 0.409, 0.0731, 0.6781], ["O", 0.8043, 0.6539, 0.6963], ["Ga", 0.2267, 0.2709, 0.6469], ["Ga", 0.6029, 0.0261, 0.8548], ["O", 0.0811, 0.5352, 0.8], ["O", 0.6106, 0.1273, 0.5664], ["O", 0.7853, 0.0794, 0.6292], ["O", 0.7843, 0.0124, 0.5303], ["O", 0.2538, 0.1274, 0.6715], ["Ga", 0.9319, 0.6825, 0.5128], ["O", 0.9773, 0.756, 0.639], ["O", 0.8465, 0.2948, 0.5815], ["O", 0.1871, 0.1819, 0.9691], ["O", 0.9975, 0.1913, 0.8022], ["O", 0.3811, 0.2494, 0.9033], ["O", 0.2829, 0.6798, 0.5574], ["Ga", 0.4808, 0.9206, 0.7434], ["O", 0.9938, 0.9885, 0.4931], ["Ga", 0.6336, 0.2661, 0.8481], ["Ga", 0.6451, 0.6236, 0.7969], ["O", 0.844, 0.6545, 0.562], ["Ga", 0.3717, 0.9897, 0.5219], ["Ga", 0.3953, 0.457, 0.7721], ["O", 0.2326, 0.5158, 0.9569], ["O", 0.9152, 0.404, 0.8463], ["O", 0.4904, 0.7522, 0.9444], ["O", 0.4845, 0.4514, 0.6758], ["O", 0.2379, 0.7909, 0.9348], ["O", 0.417, 0.0668, 0.7448], ["Ga", 0.7198, 0.2174, 0.5991], ["Ga", 0.4766, 0.1189, 0.9237], ["O", 0.1346, 0.0166, 0.7602], ["O", 0.1325, 0.9942, 0.9323], ["O", 0.5439, 0.1985, 0.9662], ["O", 0.2434, 0.4063, 0.6785], ["Ga", 0.1792, 0.5408, 0.8477], ["O", 0.4565, 0.5099, 0.9118], ["O", 0.3242, 0.6146, 0.8427], ["O", 0.3677, 0.999, 0.9524], ["Ga", 0.0891, 0.1496, 0.923], ["O", 0.2761, 0.186, 0.811], ["Ga", 0.3345, 0.5289, 0.6574], ["Ga", 0.6945, 0.6914, 0.5779], ["Ga", 0.1668, 0.6508, 0.9373], ["O", 0.5172, 0.0228, 0.4879], ["O", 0.4426, 0.8775, 0.5519], ["O", 0.6923, 0.8561, 0.5959], ["Ga", 0.748, 0.4119, 0.742], ["O", 0.0918, 0.9658, 0.8395], ["Ga", 0.6569, 0.0903, 0.5122], ["Ga", 0.3404, 0.4014, 0.9269], ["O", 0.7323, 0.9365, 0.8441], ["O", 0.0443, 0.7689, 0.7341], ["O", 0.8008, 0.8976, 0.7025], ["O", 0.8729, 0.3848, 0.9843], ["O", 0.3621, 0.8736, 0.4614], ["Ga", 0.7847, 0.529, 0.659], ["O", 0.4636, 0.4624, 0.4771], ["O", 0.0027, 0.5667, 0.483], ["O", 0.9123, 0.9087, 0.7968], ["Ga", 0.525, 0.317, 0.7045], ["Ga", 0.4377, 0.6863, 0.5747], ["Ga", 0.7962, 0.1522, 0.9212], ["Ga", 0.146, 0.8857, 0.8895], ["O", 0.5955, 0.6166, 0.9942], ["Ga", 0.258, 0.2663, 0.5424], ["Ga", 0.0665, 0.876, 0.7777], ["O", 0.2998, 0.8647, 0.8653], ["Ga", 0.3099, 0.4791, 0.4883], ["O", 0.0999, 0.2092, 0.5515], ["O", 0.8303, 0.7678, 0.4811], ["O", 0.5669, 0.6488, 0.8441], ["O", 0.2308, 0.4151, 0.8808], ["O", 0.9049, 0.378, 0.7528], ["O", 0.0521, 0.7265, 0.5535], ["O", 0.0797, 0.2274, 0.7141], ["O", 0.6853, 0.2095, 0.4769], ["Ga", 0.3874, 0.8635, 0.9164], ["Ga", 0.4286, 0.6794, 0.7348], ["O", 0.4634, 0.7816, 0.6222], ["Ga", 0.8474, 0.0364, 0.6815], ["O", 0.9797, 0.8365, 0.8877], ["O", 0.1336, 0.193, 0.8714], ["Ga", 0.0888, 0.468, 0.6627], ["O", 0.831, 0.1386, 0.7276], ["O", 0.5265, 0.5614, 0.7598], ["Ga", 0.4759, 0.5198, 0.8542], ["Ga", 0.1401, 0.6324, 0.7551], ["O", 0.7577, 0.2079, 0.814], ["Ga", 0.9162, 0.952, 0.8531], ["O", 0.873, 0.3711, 0.458], ["O", 0.181, 0.5716, 0.6282], ["O", 0.6391, 0.6218, 0.4558], ["O", 0.8029, 0.2946, 0.8952], ["Ga", 0.0653, 0.0474, 0.5387], ["Ga", 0.5518, 0.4622, 0.6226], ["Ga", 0.0002, 0.3289, 0.5811], ["O", 0.208, 0.9545, 0.5362], ["O", 0.6321, 0.1523, 0.8908], ["O", 0.4174, 0.5416, 0.6067], ["O", 0.8671, 0.8632, 0.982], ["Ga", 0.9464, 0.6833, 0.9002], ["O", 0.6343, 0.296, 0.7501], ["O", 0.5702, 0.6589, 0.5472], ["Ga", 0.1911, 0.8111, 0.5624], ["O", 0.5466, 0.7922, 0.7121], ["Ga", 0.9594, 0.2279, 0.7481], ["Ga", 0.809, 0.9737, 0.5827], ["O", 0.7701, 0.525, 0.7834], ["O", 0.4085, 0.3959, 0.8246], ["O", 0.3385, 0.6736, 0.6856]]}, "definitions": "The barrier for holes is the channel's valence edge less the insulator's, and that for electrons is the insulator's conduction edge less the channel's. By our own rule, the glass's valence edge passes over one filled level for every 20 anions, which in oxides usually puts it 0.2 to 0.7 eV under the highest, and with nitrogen can put it further. Its conduction edge passes over up to as many empty levels that are spread over fewer than ten atoms.", "run_times": ["r²SCAN and HSE06 on the channel's crystal in our DFT code (8 atoms): 44 s on 16 vCPUs (Intel Xeon).", "melt, quench and vibrations of the glass with PET-MAD, 6 runs (125 atoms): 2,142 to 2,286 s each on 4 vCPUs (AMD EPYC).", "r²SCAN relaxation of the glass in our DFT code, 6 runs (125 atoms): 135 to 645 s each on 16 vCPUs (AMD EPYC, Intel Xeon).", "levels of the glass in our DFT code, once with HSE06 and twice with dielectric-dependent PBE0, 6 runs (125 atoms): 434 to 827 s each on 16 vCPUs (AMD EPYC).", "melt and quench of the insulator on the channel with PET-MAD, 10 runs (254 atoms): 618 to 1,882 s each on 16 vCPUs (AMD EPYC, Intel Xeon).", "r²SCAN relaxation of the stack in our DFT code, 10 runs (254 atoms): 312 to 613 s each on 16 vCPUs (AMD EPYC, Intel Xeon)."]}